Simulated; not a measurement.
{"formula": "Zn2V2O7", "space_group": "C2/m", "property": "elastic stiffness", "method": {"name": "r²SCAN, from the stresses under strains of about 1% with the atoms relaxed, at 0 K", "program": "dft", "known_error": "In our tests of r²SCAN on semiconductors and insulators without moments, the bulk modulus was typically 6% from the measured one (167 crystals), and the shear modulus 4%, mostly too high (57)."}, "notes": ["The constants are the independent ones, in Voigt's notation, with x along a and y in the plane of a and b.", "The remaining notes are on the crystal's structure and ground state.", "In our tests on thirteen oxides of pentavalent V, the gap in r²SCAN was from 13% narrower than the measured one to 30% wider, and more often wider."], "values": {"bulk_modulus_GPa": null, "shear_modulus_GPa": null, "young_modulus_GPa": null, "poisson_ratio": null, "elastically_stable": false, "elastic_constants_GPa": {"C11": 108, "C12": 93.3, "C13": 98.9, "C22": 174, "C23": 114, "C33": 212, "C44": 9.2, "C55": 39.3, "C66": 0.3, "C15": 36.7, "C25": 14.4, "C35": 11.6, "C46": -42.7}, "density_g_per_cm3": 4.3}, "structure": {"cell": {"a": 6.577, "b": 8.435, "c": 4.98, "beta": 105.4}, "sites": [["Zn", "4g", 0, 0.3146, 0], ["V", "4i", 0.2352, 0, 0.4004], ["O", "2c", 0, 0, 0.5], ["O", "4i", 0.4223, 0, 0.7234], ["O", "8j", 0.2223, 0.1672, 0.2091]], "relaxed_in": "r²SCAN", "starting_structure": "a calculated one from the Materials Project"}, "ground_state": {"method": "r²SCAN", "program": "dft", "energy_above_hull_meV_per_atom": 23, "magnetic_order": "none"}, "notes_on_the_results": {"notes": ["The crystal is mechanically unstable, and has no moduli: a strain in the proportions ε₄ = 0.9, ε₆ = 1 lowers its energy.", "The remaining notes are on the crystal's structure and ground state.", "The crystal lies 23 meV per atom above another structure of this formula, one from the Materials Project in space group C2/c."]}, "run_times": {"this_property": ["r²SCAN relaxation in a fixed cell for the elastic constants, 9 runs (11 atoms, 144 k-points): from 9 s (5 steps) to 44 s (7 steps) on 16 vCPUs (AMD EPYC), summing to 3.4 min."]}}